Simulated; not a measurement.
{"material": "amorphous Si₀.₇Ti₀.₃O₂ on monolayer MoS₂", "family": "amorphous insulators on monolayer channels", "design": {"channel": "MoS2", "host": "Si", "guest": "Ti", "share": 0.3, "nitrogen": 0}, "what": "one periodic stack of amorphous Si₀.₇Ti₀.₃O₂ and monolayer MoS₂, with two interfaces", "formula": "Mo12Ti12H8O84S24Si28", "method": "A stack is periodic, with one perfect trigonal prismatic sheet of 12 formula units between the two faces of a film of the insulator. The film was melted and quenched alone by the learned potential PET-MAD, with every mass set to 25 u, and four hydrogens on each face, which extra anions balance (two H₂O in an oxide). Restraints kept it within 21 Å, the anions apart, and each hydrogen on an anion near its face. That potential, with D3's dispersion, laid the sheet on the film and set the stack's height. Then r²SCAN+rVV10 relaxed its atoms for up to about eight steps at Γ, and r²SCAN at one other k-point lined up the sheet and the film's middle by the potentials at their atoms. The insulator's edges are medians over 6 cells of the glass alone, which PET-MAD quenched and r²SCAN relaxed. They are from PBE0 with 1/ε∞ of exact exchange, in one snapshot of PET-MAD's zero-point and 300 K vibrations. The sheet is cut from the 2H crystal, as r²SCAN+rVV10 relaxes that. Its edges are the free sheet's in HSE06, each moved as spin–orbit coupling moves r²SCAN's. The code is our DFT code, but for the crystal, the spin–orbit shifts and the glass's ε∞, which are VASP's.", "check_against_measurements": {"summary": "This method failed its check, against 20 barriers for holes by photoemission on MoS₂ and WS₂ of one or more layers. A change of insulator was 1.31 eV off (root mean square), where 0.5 was allowed and predicting no change gives 1.28. The values were 1.0 eV off, and the worst, one each of TiO₂ and ZnO, 2.5 eV. Three changes of channel on silica were 0.95 eV off, against 0.57. Six conduction edges by internal photoemission were from 0.4 eV too low to 1.4 eV too high. These figures are from before hydrogen was tethered to the anions in the melt. The channel's gap, which the barrier for electrons subtracts, is unchecked, as are the density, the permittivity and the bonds.", "properties": {}}, "caveats": ["The barriers rest on the dipoles of the film's faces, which the potential and the assumed amount of hydrogen set, and the standard errors leave that out. The potential feels no long-range field, and nothing keeps a film unpolarised. So a stack's barriers are for the film's middle, between faces whose own can differ by 2 eV. An insulator that is grown on a sheet may meet it quite differently, and its screening of the sheet's gap isn't included.", "A stack has a gap if r²SCAN gives it over 0.3 eV at its one k-point. The others are averaged in, and the mean is unsound if they are the majority.", "By our own rule, a cell is partly crystallised if its cations' strongest Bragg peak is over half a perfect crystal's. Glassy ones have 0.15 to 0.4 of it, and some lie between.", "The hybrid's gaps of these glasses can miss those of real films by about 2 eV either way. Silica's is 9.9 eV against a measured 8.9 (Afanas'ev and Stesmans, 2000).", "The quick quench leaves defects in some films, such as molecules of water, or silicon with under four anions."], "against_photoemission": "This very pair wasn't compared. In the check's SiO₂ on monolayer MoS₂, the insulator's conduction edge over the channel's valence edge is 1.41 eV above one group's measured value. In the check's SiO₂ on multilayer MoS₂, the insulator's conduction edge over the channel's valence edge is 0.97 eV above one group's measured value. This design may miss by another amount.", "this_stack": {"electron_barrier_ev": 1.431, "hole_barrier_ev": 3.692, "r2scan_gap_at_one_k_point_ev": 1.71}, "mean_of_all_stacks": {"electron_barrier_ev": 1.43, "hole_barrier_ev": 3.693, "percent_with_a_gap": 100.0}, "partly_crystallised": false, "strongest_bragg_peak_of_the_cations": 0.196, "closest_pair_across_without_hydrogen": {"atoms": "S–O", "angstrom": 3.12}, "hydrogens_on_no_anion": 0, "oxygens_with_two_or_more_hydrogens": 0, "silicons_with_under_four_anions": 0, "quench_ps": 13.8, "structure_from_learned_potential": {"lattice_angstrom": [[11.0, 0.0, 0.0], [-5.5, 9.526, 0.0], [0.0, 0.0, 27.454]], "sites_fractional": [["Mo", 0.1708, 0.6639, 0.0605], ["S", 0.8382, 0.331, 0.0039], ["S", 0.8399, 0.3322, 0.1168], ["Mo", 0.3383, 0.9978, 0.0609], ["S", 0.0046, 0.6645, 0.0037], ["S", 0.0042, 0.6651, 0.117], ["Mo", 0.1716, 0.1649, 0.0609], ["S", 0.8365, 0.8308, 0.0044], ["S", 0.837, 0.83, 0.117], ["Mo", 0.3379, 0.4977, 0.061], ["S", 0.005, 0.1641, 0.0042], ["S", 0.0049, 0.1652, 0.1174], ["Mo", 0.5043, 0.8304, 0.0611], ["S", 0.1721, 0.4975, 0.0041], ["S", 0.171, 0.4978, 0.1172], ["Mo", 0.5047, 0.3315, 0.0612], ["S", 0.1719, 0.9984, 0.0041], ["S", 0.171, 0.9976, 0.1172], ["Mo", 0.6702, 0.6638, 0.0608], ["S", 0.3386, 0.3317, 0.0044], ["S", 0.338, 0.3316, 0.1178], ["Mo", 0.838, 0.9978, 0.061], ["S", 0.5038, 0.6639, 0.0043], ["S", 0.5043, 0.6641, 0.1176], ["Mo", 0.672, 0.165, 0.0611], ["S", 0.3386, 0.8312, 0.0045], ["S", 0.3369, 0.8307, 0.1172], ["Mo", 0.8381, 0.4979, 0.0604], ["S", 0.506, 0.1656, 0.0049], ["S", 0.5045, 0.1645, 0.1177], ["Mo", 0.0041, 0.8308, 0.0604], ["S", 0.6704, 0.4976, 0.0042], ["S", 0.6719, 0.4985, 0.1175], ["Mo", 0.0054, 0.3312, 0.0604], ["S", 0.6712, 0.9979, 0.0045], ["S", 0.6714, 0.9982, 0.1177], ["Si", 0.0283, 0.8996, 0.2628], ["O", 0.1389, 0.2585, 0.7529], ["O", 0.005, 0.1574, 0.5242], ["Si", 0.8212, 0.6366, 0.7685], ["O", 0.4436, 0.3302, 0.8362], ["Si", 0.0774, 0.906, 0.6183], ["O", 0.9963, 0.5105, 0.2234], ["O", 0.5683, 0.421, 0.6174], ["O", 0.3298, 0.5196, 0.8124], ["O", 0.6136, 0.6491, 0.5539], ["Ti", 0.7092, 0.9701, 0.7531], ["O", 0.3593, 0.4765, 0.4755], ["O", 0.4873, 0.1833, 0.6594], ["Si", 0.3516, 0.8272, 0.2848], ["Ti", 0.4158, 0.2044, 0.5031], ["Ti", 0.4834, 0.7616, 0.5742], ["O", 0.3855, 0.1174, 0.8981], ["O", 0.7376, 0.8872, 0.5032], ["O", 0.4436, 0.0331, 0.8195], ["O", 0.0912, 0.992, 0.4881], ["O", 0.8783, 0.4887, 0.4177], ["O", 0.136, 0.0231, 0.3922], ["O", 0.3084, 0.8452, 0.8905], ["O", 0.359, 0.158, 0.4409], ["O", 0.6764, 0.6963, 0.6413], ["O", 0.8906, 0.1511, 0.4329], ["O", 0.5807, 0.8129, 0.7847], ["O", 0.7084, 0.3, 0.2145], ["Si", 0.049, 0.6308, 0.2659], ["O", 0.183, 0.0362, 0.2719], ["O", 0.5791, 0.4073, 0.2705], ["O", 0.9462, 0.3366, 0.3612], ["Si", 0.2049, 0.4362, 0.8528], ["O", 0.2664, 0.7244, 0.8081], ["Si", 0.5249, 0.3781, 0.7842], ["O", 0.939, 0.0919, 0.3475], ["Ti", 0.3904, 0.6831, 0.7795], ["O", 0.3481, 0.6482, 0.621], ["Ti", 0.0225, 0.5968, 0.4534], ["O", 0.6319, 0.6377, 0.457], ["O", 0.3716, 0.2106, 0.3343], ["Si", 0.4903, 0.0914, 0.7645], ["O", 0.6983, 0.4891, 0.3603], ["O", 0.3296, 0.9419, 0.3163], ["O", 0.6661, 0.2426, 0.591], ["O", 0.7769, 0.7077, 0.7267], ["O", 0.2747, 0.2086, 0.5353], ["O", 0.2416, 0.3414, 0.8877], ["Si", 0.5123, 0.7162, 0.3455], ["Si", 0.7963, 0.8008, 0.6797], ["O", 0.1982, 0.5578, 0.8855], ["Si", 0.3309, 0.0892, 0.6803], ["O", 0.5136, 0.5871, 0.318], ["O", 0.912, 0.7593, 0.8075], ["O", 0.0455, 0.7676, 0.2457], ["Ti", 0.8585, 0.9053, 0.36], ["O", 0.9507, 0.8347, 0.9004], ["O", 0.4054, 0.7388, 0.5226], ["O", 0.6993, 0.2789, 0.3124], ["O", 0.7618, 0.3881, 0.6699], ["Si", 0.7145, 0.7311, 0.5038], ["O", 0.9435, 0.561, 0.3108], ["Si", 0.6046, 0.1, 0.5587], ["O", 0.2584, 0.1833, 0.6885], ["O", 0.6059, 0.0544, 0.7441], ["Si", 0.0183, 0.8041, 0.8527], ["Si", 0.931, 0.6702, 0.5495], ["O", 0.4694, 0.0907, 0.5304], ["O", 0.263, 0.4218, 0.6769], ["O", 0.4646, 0.1449, 0.2557], ["O", 0.7637, 0.9228, 0.6963], ["O", 0.8622, 0.7366, 0.5127], ["O", 0.0886, 0.7835, 0.4381], ["O", 0.9379, 0.3251, 0.7389], ["Ti", 0.8346, 0.4228, 0.352], ["Ti", 0.2784, 0.2015, 0.3928], ["O", 0.0657, 0.0214, 0.5858], ["O", 0.5614, 0.2603, 0.7654], ["O", 0.2071, 0.6775, 0.283], ["O", 0.5682, 0.9572, 0.5867], ["O", 0.9156, 0.5741, 0.7465], ["O", 0.7274, 0.1381, 0.5182], ["O", 0.8936, 0.8588, 0.4205], ["Ti", 0.2712, 0.493, 0.4224], ["O", 0.3933, 0.8778, 0.2288], ["O", 0.9624, 0.9496, 0.2195], ["O", 0.3443, 0.6627, 0.7169], ["O", 0.3951, 0.6461, 0.3886], ["O", 0.873, 0.094, 0.7845], ["Si", 0.9796, 0.2234, 0.3835], ["Si", 0.6206, 0.286, 0.2633], ["O", 0.1714, 0.9414, 0.8403], ["Ti", 0.8372, 0.0795, 0.4931], ["Si", 0.5012, 0.4788, 0.4561], ["O", 0.9263, 0.849, 0.3101], ["O", 0.0983, 0.5364, 0.6709], ["O", 0.4399, 0.4102, 0.4011], ["Si", 0.3261, 0.983, 0.8614], ["O", 0.9508, 0.8532, 0.6575], ["O", 0.1556, 0.2961, 0.3955], ["O", 0.1428, 0.5299, 0.4433], ["Si", 0.2616, 0.5687, 0.6688], ["Si", 0.6622, 0.5834, 0.6006], ["O", 0.6711, 0.8259, 0.3628], ["O", 0.2272, 0.9636, 0.6446], ["O", 0.4695, 0.8045, 0.31], ["Si", 0.2722, 0.3185, 0.7164], ["Ti", 0.542, 0.4423, 0.3321], ["O", 0.9738, 0.5757, 0.5181], ["Si", 0.2032, 0.6957, 0.8634], ["Si", 0.0008, 0.2539, 0.7757], ["Si", 0.1087, 0.0954, 0.5333], ["O", 0.674, 0.5192, 0.792], ["Si", 0.0538, 0.9083, 0.4367], ["Si", 0.3352, 0.0815, 0.2944], ["O", 0.0471, 0.6762, 0.8655], ["O", 0.5445, 0.3869, 0.4907], ["O", 0.3503, 0.0238, 0.7309], ["Si", 0.6244, 0.3122, 0.6349], ["Ti", 0.929, 0.4569, 0.7031], ["O", 0.4233, 0.3949, 0.745], ["O", 0.8076, 0.5873, 0.5889], ["O", 0.0533, 0.3437, 0.826], ["O", 0.0617, 0.7852, 0.581], ["H", 0.8087, 0.3661, 0.2162], ["H", 0.4462, 0.9781, 0.2238], ["H", 0.8642, 0.8896, 0.213], ["H", 0.0611, 0.5248, 0.1975], ["H", 0.3165, 0.3309, 0.8726], ["H", 0.4566, 0.2671, 0.8576], ["H", 0.3248, 0.1116, 0.9244], ["H", 0.9001, 0.8839, 0.8954]]}, "structure_after_r2scan": {"lattice_angstrom": [[11.0, 0.0, 0.0], [-5.5, 9.526, 0.0], [0.0, 0.0, 27.454]], "sites_fractional": [["Mo", 0.1717, 0.6203, 0.0594], ["S", 0.8379, 0.2865, 0.0028], ["S", 0.8398, 0.2877, 0.1163], ["Mo", 0.3386, 0.9532, 0.0598], ["S", 0.0049, 0.6206, 0.0025], ["S", 0.0052, 0.6207, 0.1161], ["Mo", 0.1715, 0.12, 0.06], ["S", 0.8371, 0.7862, 0.0034], ["S", 0.8379, 0.7861, 0.1165], ["Mo", 0.3382, 0.4537, 0.06], ["S", 0.0048, 0.1195, 0.0027], ["S", 0.0054, 0.1212, 0.1166], ["Mo", 0.505, 0.7866, 0.06], ["S", 0.1722, 0.4537, 0.0028], ["S", 0.171, 0.4537, 0.1166], ["Mo", 0.5053, 0.2864, 0.0603], ["S", 0.172, 0.9538, 0.0029], ["S", 0.1718, 0.9533, 0.1168], ["Mo", 0.6707, 0.6192, 0.06], ["S", 0.3388, 0.2869, 0.0034], ["S", 0.3381, 0.2867, 0.1169], ["Mo", 0.8384, 0.9538, 0.0601], ["S", 0.5047, 0.6199, 0.003], ["S", 0.5046, 0.6199, 0.117], ["Mo", 0.672, 0.1202, 0.0602], ["S", 0.3392, 0.7868, 0.0029], ["S", 0.3377, 0.786, 0.1165], ["Mo", 0.8383, 0.4537, 0.0595], ["S", 0.506, 0.1201, 0.0034], ["S", 0.5049, 0.1193, 0.1172], ["Mo", 0.0051, 0.7871, 0.0596], ["S", 0.6707, 0.4528, 0.0029], ["S", 0.6721, 0.4534, 0.1169], ["Mo", 0.0053, 0.2869, 0.0594], ["S", 0.6718, 0.9536, 0.0032], ["S", 0.6715, 0.9533, 0.1171], ["Si", 0.0324, 0.9047, 0.2633], ["O", 0.1319, 0.2685, 0.7562], ["O", 0.0382, 0.169, 0.5134], ["Si", 0.8151, 0.6468, 0.7654], ["O", 0.4406, 0.3544, 0.8388], ["Si", 0.0743, 0.9209, 0.619], ["O", 0.0044, 0.5132, 0.2286], ["O", 0.5631, 0.4387, 0.6184], ["O", 0.3166, 0.5388, 0.813], ["O", 0.6109, 0.6616, 0.5516], ["Ti", 0.7001, 0.9827, 0.7559], ["O", 0.3648, 0.4826, 0.4763], ["O", 0.481, 0.1995, 0.6612], ["Si", 0.3549, 0.8366, 0.2877], ["Ti", 0.4433, 0.2157, 0.4993], ["Ti", 0.482, 0.7736, 0.5766], ["O", 0.3718, 0.1384, 0.8991], ["O", 0.7457, 0.9054, 0.5022], ["O", 0.4357, 0.0515, 0.8225], ["O", 0.1128, 0.986, 0.4883], ["O", 0.8722, 0.4805, 0.421], ["O", 0.1484, 0.0323, 0.3923], ["O", 0.2885, 0.8634, 0.892], ["O", 0.3736, 0.1747, 0.439], ["O", 0.6719, 0.7196, 0.637], ["O", 0.8883, 0.17, 0.4334], ["O", 0.5744, 0.828, 0.7882], ["O", 0.7155, 0.3029, 0.2167], ["Si", 0.0536, 0.6373, 0.2693], ["O", 0.1863, 0.0429, 0.2731], ["O", 0.5892, 0.419, 0.2707], ["O", 0.9553, 0.3493, 0.3597], ["Si", 0.191, 0.456, 0.8534], ["O", 0.2591, 0.7473, 0.809], ["Si", 0.5203, 0.3965, 0.7866], ["O", 0.9423, 0.1, 0.3497], ["Ti", 0.3817, 0.7038, 0.7813], ["O", 0.3449, 0.6604, 0.6228], ["Ti", 0.0188, 0.5978, 0.4544], ["O", 0.6344, 0.6532, 0.4559], ["O", 0.3769, 0.2232, 0.3338], ["Si", 0.4838, 0.1087, 0.7675], ["O", 0.7035, 0.5022, 0.3622], ["O", 0.3372, 0.955, 0.3187], ["O", 0.6413, 0.2522, 0.5872], ["O", 0.7665, 0.699, 0.7188], ["O", 0.2992, 0.2047, 0.535], ["O", 0.2308, 0.3643, 0.8886], ["Si", 0.5151, 0.7237, 0.347], ["Si", 0.7884, 0.8129, 0.6785], ["O", 0.1791, 0.5761, 0.8849], ["Si", 0.3249, 0.1051, 0.6826], ["O", 0.5165, 0.596, 0.3183], ["O", 0.9114, 0.7836, 0.7986], ["O", 0.0498, 0.7721, 0.2473], ["Ti", 0.8614, 0.9128, 0.3606], ["O", 0.9291, 0.8562, 0.8919], ["O", 0.4068, 0.7476, 0.5242], ["O", 0.6988, 0.2857, 0.315], ["O", 0.7565, 0.3953, 0.667], ["Si", 0.7163, 0.7467, 0.5029], ["O", 0.9445, 0.5705, 0.3137], ["Si", 0.6198, 0.1145, 0.5571], ["O", 0.2524, 0.1994, 0.6902], ["O", 0.5979, 0.069, 0.7471], ["Si", 0.0069, 0.8278, 0.8471], ["Si", 0.9293, 0.6828, 0.5505], ["O", 0.5065, 0.0979, 0.5154], ["O", 0.2545, 0.4372, 0.6808], ["O", 0.4688, 0.1547, 0.2563], ["O", 0.7538, 0.9287, 0.7001], ["O", 0.8629, 0.7505, 0.5133], ["O", 0.0833, 0.7786, 0.4326], ["O", 0.9304, 0.3296, 0.7369], ["Ti", 0.8359, 0.429, 0.3537], ["Ti", 0.2849, 0.2135, 0.3923], ["O", 0.073, 0.0357, 0.583], ["O", 0.5563, 0.2779, 0.7681], ["O", 0.2105, 0.6868, 0.2886], ["O", 0.5713, 0.9709, 0.5868], ["O", 0.906, 0.5757, 0.7473], ["O", 0.771, 0.1652, 0.5306], ["O", 0.9045, 0.8776, 0.4218], ["Ti", 0.2729, 0.4998, 0.4244], ["O", 0.3886, 0.8807, 0.2309], ["O", 0.9654, 0.9512, 0.2199], ["O", 0.3367, 0.6823, 0.7183], ["O", 0.3964, 0.6518, 0.3898], ["O", 0.8647, 0.1047, 0.7875], ["Si", 0.983, 0.2344, 0.3842], ["Si", 0.6256, 0.2938, 0.2642], ["O", 0.1628, 0.9648, 0.8382], ["Ti", 0.8577, 0.0979, 0.4939], ["Si", 0.5085, 0.491, 0.4554], ["O", 0.934, 0.8585, 0.3119], ["O", 0.0917, 0.5512, 0.6713], ["O", 0.4448, 0.4219, 0.4008], ["Si", 0.3133, 0.0037, 0.8628], ["O", 0.9447, 0.8772, 0.6562], ["O", 0.1582, 0.3035, 0.3971], ["O", 0.1421, 0.5329, 0.4457], ["Si", 0.2555, 0.5841, 0.6708], ["Si", 0.6582, 0.5988, 0.5994], ["O", 0.6735, 0.831, 0.3654], ["O", 0.2212, 0.9772, 0.6474], ["O", 0.475, 0.8159, 0.3123], ["Si", 0.265, 0.3325, 0.7193], ["Ti", 0.5492, 0.4533, 0.3321], ["O", 0.9742, 0.5894, 0.5193], ["Si", 0.1874, 0.7161, 0.8632], ["Si", 0.9919, 0.2643, 0.777], ["Si", 0.1315, 0.1, 0.5298], ["O", 0.6703, 0.5387, 0.7926], ["Si", 0.0632, 0.9133, 0.4351], ["Si", 0.3398, 0.0912, 0.2948], ["O", 0.0319, 0.6983, 0.8618], ["O", 0.5604, 0.4033, 0.4885], ["O", 0.3448, 0.0417, 0.7334], ["Si", 0.6145, 0.3246, 0.634], ["Ti", 0.9208, 0.4634, 0.7023], ["O", 0.4164, 0.4103, 0.7475], ["O", 0.8023, 0.5991, 0.5888], ["O", 0.0408, 0.36, 0.826], ["O", 0.0571, 0.7949, 0.5839], ["H", 0.8162, 0.3671, 0.218], ["H", 0.4474, 0.9791, 0.2235], ["H", 0.8976, 0.8798, 0.1986], ["H", 0.07, 0.5236, 0.2035], ["H", 0.3074, 0.3556, 0.8743], ["H", 0.4514, 0.2919, 0.8612], ["H", 0.3134, 0.1358, 0.9258], ["H", 0.8857, 0.9121, 0.8867]]}, "definitions": "The barrier for holes is the channel's valence edge less the insulator's, and that for electrons is the insulator's conduction edge less the channel's. By our own rule, the glass's valence edge passes over one filled level for every 20 anions, which in oxides usually puts it 0.2 to 0.7 eV under the highest, and with nitrogen can put it further. Its conduction edge passes over up to as many empty levels that are spread over fewer than ten atoms.", "run_times": ["r²SCAN and HSE06 on the channel in our DFT code, 2 runs (3 to 12 atoms): 8 to 30 s each on 16 vCPUs (AMD EPYC, Intel Xeon).", "melt, quench and vibrations of the glass with PET-MAD, 6 runs (111 atoms): 951 to 2,157 s each on 4 vCPUs (AMD EPYC, Intel Xeon).", "r²SCAN relaxation of the glass in our DFT code, 6 runs (111 atoms): 108 to 285 s each on 16 vCPUs (AMD EPYC).", "levels of the glass in our DFT code, once with HSE06 and twice with dielectric-dependent PBE0, 6 runs (111 atoms): 272 to 908 s each on 16 vCPUs (AMD EPYC, Intel Xeon).", "melt and quench of the film with PET-MAD, 16 runs (132 atoms): 1,597 to 3,472 s each on 4 vCPUs (AMD EPYC).", "relaxation of the sheet on the film with PET-MAD and D3, 16 runs (168 atoms): 308 to 651 s each on 4 vCPUs (AMD EPYC).", "r²SCAN+rVV10 relaxation of the stack in our DFT code, 16 runs (168 atoms): 65 to 126 s each on 16 vCPUs (AMD EPYC)."]}